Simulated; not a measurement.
{"formula": "FeNi6Pd", "space_group": "P4/mmm", "property": "band gap", "method": {"name": "HSE06, without phonons or spin–orbit coupling", "program": "dft", "known_error": "In our tests HSE06 closed several narrow gaps, of up to 0.3 eV, and an optical one of 0.75 eV. A zero can also be false where the real crystal has a lower symmetry."}, "notes": ["The remaining notes are on the crystal's structure and ground state.", "r²SCAN puts the magnetic metals Cr, Fe and Co too low in energy beside many of their compounds, so one that has been made can seem unstable, most of all where that element is among its competing phases.", "r²SCAN can give a metal moments that are too large, or that the real one lacks, and can choose the wrong order."], "values": {"band_gap_eV": 0.0}, "structure": {"cell": {"a": 3.566, "c": 7.092}, "sites": [["Fe", "1a", 0, 0, 0], ["Ni", "1c", 0.5, 0.5, 0], ["Ni", "1d", 0.5, 0.5, 0.5], ["Ni", "4i", 0, 0.5, 0.2398], ["Pd", "1b", 0, 0, 0.5]], "relaxed_in": "r²SCAN", "starting_structure": "a calculated one from the Alexandria database"}, "ground_state": {"method": "r²SCAN", "program": "dft", "energy_above_hull_meV_per_atom": 36, "band_gap_eV": 0.0, "magnetic_order": "ferromagnetic"}, "notes_on_the_results": {"notes": ["Neither spin has a gap at the Fermi level in HSE06."]}, "run_times": {"this_property": ["HSE06 single point with band energies (8 atoms, 216 k-points, bands at 10 k-points, spin-polarised): 6.0 min on 16 vCPUs (AMD EPYC).", "HSE06 single point, with its SCF unconverged, 2 runs (8 atoms, 216 k-points, spin-polarised): 53 to 93 s each on 16 vCPUs (AMD EPYC).", "Together these used 2.3 vCPU-hours."]}}